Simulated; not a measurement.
{"formula": "BiOF", "space_group": "R-3m", "property": "Bader charges", "method": {"name": "r²SCAN, with Bader's analysis of the density", "program": "our DFT code", "known_error": "In our tests on over 100 crystals, our DFT code's and VASP's mean charges of an element differed by 0.01 e in the median, and by about 0.3 e at most, in perchlorates, where our DFT code's match a calculation with all the electrons."}, "notes": ["A Bader charge is not an oxidation state: in a salt it's usually smaller, and in an alloy it also counts how the atoms share the space.", "Our own script averages the atoms' charges, and gives any maximum of the density on a bond between two like atoms of a non-metal or metalloid to those atoms.", "The values leave out spin–orbit coupling.", "The remaining notes are on the crystal's structure and ground state.", "With spin–orbit coupling a gap in r²SCAN is usually too narrow, so it needn't be nearer the real one than the gap without."], "caution": "The crystal's structure or ground state is in some doubt; see the notes after the results.", "structure": {"cell": {"a": 3.985, "c": 20.259}, "sites": [["Bi", "6c", 0, 0, 0.2386], ["O", "6c", 0, 0, 0.1287], ["F", "6c", 0, 0, 0.3798]], "relaxed_in": "r²SCAN", "starting_structure": "a calculated one from the Open Quantum Materials Database"}, "values": {"mean_charges_e": {"Bi": 2.08, "O": -1.26, "F": -0.81}, "mean_basin_volumes_Å3": {"Bi": 17.8, "O": 13.9, "F": 14.4}}, "ground_state": {"method": "r²SCAN", "program": "our DFT code", "energy_above_hull_meV_per_atom": 32, "magnetic_order": "none"}, "notes_on_the_results": {"notes": ["The remaining notes are on the crystal's structure and ground state.", "The crystal lies 32 meV per atom above another structure of this formula, one built by analogy with a form of ScOF, in space group Pbcm.", "Another structure of this formula, a measured one (COD 1008842) in space group P4/nmm, lies 30 meV per atom below the crystal.", "Without spin–orbit coupling, a wide gap in r²SCAN of an oxide of Bi is typically within about 10% of the measured edge of absorption."]}, "run_times": {"this_property": ["Our DFT code, r²SCAN single point with Bader charges (6 atoms, 500 k-points): 9 s on 4 vCPUs (Intel Xeon)."]}}